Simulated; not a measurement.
{"formula": "Mg3Pt", "space_group": "P6_3cm", "property": "optical response and colour of a metal", "method": {"name": "r²SCAN", "program": "dft", "known_error": "In our tests on 21 metals, its reflectance near 633 nm missed the measured one by 4 percentage points in the median, but by 19 to 28 in copper, TiN and AuAl₂, and in an earlier test by 38 in VN."}, "notes": ["The spectrum is that of independent particles, without local fields or spin–orbit coupling. The free electrons' damping isn't calculated, but taken as 0.1 eV. The transitions between bands are smeared by 0.1 eV, and their lifetimes, which would smooth peaks and dips, are left out.", "A reflectance is a flat surface's at normal incidence, and the colour is that of its mirror reflection in daylight. They and ε are means over polarisations. The film is free-standing and has that mean ε, and the sunlight is AM1.5G. The sphere is far smaller than the wavelength, and a value for a range is a mean over photon energy.", "The lowest plasmon is taken as the first energy at which ε₁ rises through zero with an ε₂ under 2, or under 5 if that zero is sharp. The strongest peak of energy loss can lie far higher. Over 8 eV ε₁ often grazes zero, so the plasmon can be many eV wide, and another zero could have counted. Its energy hasn't been tested against measurement."], "values": {"unscreened_plasma_energy_of_free_electrons_eV": 4.83, "polarisation_of_plasmon_and_onset": "none, as they are those of the mean ε", "lowest_plasmon_eV": 13.43, "interband_onset_eV": null, "reflectance_percent": {"450 nm": 65, "550 nm": 64, "633 nm": 63, "650 nm": 63}, "permittivity_at_633_nm": {"ε1": -8.6, "ε2": 15}, "interband_ε2": {"0.5 eV": 74, "0.75 eV": 42, "1 eV": 33, "1.25 eV": 21, "1.5 eV": 13, "2 eV": 15, "3 eV": 6.2, "5 eV": 3.5}, "plasmonic_quality_−ε1/ε2_at_633_nm": 0.57, "colour_CIELAB": {"L*": 84, "a*": -1, "b*": 0, "C*": 1}, "sunlight_absorbed_by_an_opaque_piece_percent": 28, "daylight_through_a_10_nm_film_percent": 29, "width_of_hyperbolic_range_eV": 0.0, "absorption_of_a_small_sphere_in_water_um2_per_um3": {"400 to 700 nm": 24, "700 to 1350 nm": 4.5}, "mean_interband_ε2_from_800_to_2500_nm": 33}, "structure": {"cell": {"a": 7.909, "c": 8.322}, "sites": [["Mg", "2a", 0, 0, 0], ["Mg", "4b", "1/3", "2/3", 0.1116], ["Mg", "6c", 0.2832, 0, 0.2388], ["Mg", "6c", 0.3742, 0, 0.8962], ["Pt", "6c", 0.3281, 0, 0.5678]], "relaxed_in": "r²SCAN", "starting_structure": "a calculated one from the Materials Project"}, "ground_state": {"method": "r²SCAN", "program": "dft", "energy_above_hull_meV_per_atom": 0, "magnetic_order": "none"}, "notes_on_the_results": {"notes": ["With the transitions between bands, the lowest plasmon lies at 13.43 eV, where the mean ε₁ rises through zero and ε₂, with the free electrons' part, is 0.76.", "Up to 8 eV, the mean ε₂ of the transitions between bands has a local peak of 15 at 2.0 eV. It is already over 1 at 0.3 eV, the lowest energy that is looked at, so no onset is given. A clear window, in which it stays under 1 just above the plasmon, is looked for only where the plasmon lies under 5 eV.", "At 633 nm, depending on the polarisation, it reflects 62% across c and 65% along c, a contrast of 3 points.", "The absorption of a small sphere of it in water has no strong, clear peak between 0.5 and 5 eV, but rises to 144 μm² per μm³ by 5 eV. The sphere's plasmon needs ε₁ near −3.5 and a small ε₂."]}, "run_times": {"this_property": ["r²SCAN single point with independent-particle optics (24 atoms, 6×6×6 k-mesh, 161 empty bands): 3.3 h on 16 vCPUs (AMD EPYC)."]}}